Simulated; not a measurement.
{"formula": "CsK2TaPo4", "space_group": "I-42m", "property": "orbital make-up of the electronic states", "method": {"name": "r²SCAN+rVV10, with Löwdin's projections of the states", "program": "our DFT code", "known_error": "In our tests on 61 crystals, our DFT code and VASP agreed within 0.05 eV on a centre and 1 point on a share nine times in ten, but another choice of orbitals often changes a share by 10 to 60% of itself, and typically moves a centre by 0.1 eV, or by 0.3 for an early metal's d and 0.7 for a metal's p."}, "notes": ["Our DFT code projects the states on free atoms' orbitals, made orthogonal by Löwdin's method, and our own script averages over energy, so counts and shares are approximate.", "A shell's centre is the mean energy of the middle 80% of its filled states, over all its element's atoms, and its marks are the means around their 10% and 90% points. Its count includes its share of the bonds, so a formally empty shell has one too.", "Energies are from the valence-band top, and states are counted down to −17 eV. A shell may have gaps between its marks, so its centre is a mean and needn't be a level. Weight in a distant band can pull a mark far out, and the centre too.", "The shares of the highest filled and the lowest empty state are means over any states that are degenerate with them. Those within 0.3 eV can differ, since a flatter band nearby can outweigh that state.", "The rest of the states lies in shells that aren't named, such as most elements' outer s, or in no orbital, as between the atoms. Most metals' empty p shells aren't projected on, so their neighbours' counts and shares take in part of that weight.", "The empty d shell of Cs isn't projected on, so the other atoms' shares take in part of that weight.", "These states are calculated without spin–orbit coupling, which would split Cs 5p, Po 6p and Ta 5d, and could mix or swap the make-up of the band edges.", "The remaining notes are on the crystal's structure and ground state.", "One compound that might be among its lowest competing phases, Ta₂₁Po₁₃ (structure by analogy, space group P6mm, with 136 atoms in its primitive cell), went uncalculated, so the energy above the hull may be too low.", "Nearly all the compounds of Po from which the hull is built are copies of like elements' compounds, so a missing competing phase is likelier than usual.", "The ground state's two gaps alone don't show whether spin–orbit coupling has inverted the bands.", "Without spin–orbit coupling, the gap in r²SCAN+rVV10 of a compound of Pb, Bi or Po can be far wider than the real one, as it is in PbTe and Bi₂Te₃.", "With spin–orbit coupling a gap in r²SCAN+rVV10 is usually too narrow, unless the bands are inverted, so it needn't be nearer the real one than the gap without."], "structure": {"cell": {"a": 8.61, "c": 9.277}, "sites": [["Cs", "2a", 0, 0, 0], ["K", "4c", 0, 0.5, 0], ["Ta", "2b", 0, 0, 0.5], ["Po", "8i", 0.1818, 0.1818, 0.3312]], "relaxed_in": "r²SCAN+rVV10", "starting_structure": "a guess, made by putting other elements into another crystal's structure, with its cell estimated from like compounds, by learned potentials and a fit to DFT's volumes"}, "values": {"filled_shells": {"Cs 5p": {"electrons_per_atom": 6.0, "centre_eV": -8.7, "lower_mark_eV": -8.8, "upper_mark_eV": -8.6}, "K 3p": {"electrons_per_atom": 6.0, "centre_eV": -14.27, "lower_mark_eV": -14.3, "upper_mark_eV": -14.2}, "Ta 5d": {"electrons_per_atom": 3.7, "centre_eV": -1.88, "lower_mark_eV": -4.6, "upper_mark_eV": -1.2}, "Po 6p": {"electrons_per_atom": 4.7, "centre_eV": -1.52, "lower_mark_eV": -2.7, "upper_mark_eV": -0.6}}, "shares_within_0.3_eV_of_the_valence_band_top_percent": {"Po 6p": 96, "Ta 5d": 2, "the rest": 3}, "shares_within_0.3_eV_of_the_conduction_band_bottom_percent": {"Ta 5d": 67, "Po 6p": 15, "the rest": 18}, "shares_of_the_highest_filled_state_percent": {"Po 6p": 99, "the rest": 1}, "shares_of_the_lowest_empty_state_percent": {"Ta 5d": 72, "Po 6p": 7, "the rest": 21}}, "ground_state": {"method": "r²SCAN+rVV10", "program": "our DFT code", "energy_above_hull_meV_per_atom": 22, "magnetic_order": "none"}, "notes_on_the_results": {"notes": ["The highest energy at which Cs 5p holds most of the states is −8.54 eV, and the next band begins 5.00 eV above that. The highest energy at which K 3p holds most of the states is −14.19 eV, and the next band begins 1.70 eV above that."]}, "run_times": {"this_property": ["Our DFT code, r²SCAN+rVV10 single point with density of states (8 atoms, 4×4×4 k-mesh, 9×9×9 k-mesh for the density of states): 53 s on 16 vCPUs (Intel Xeon)."]}}